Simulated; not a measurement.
{"fragment": "HCl", "formula": "HCl", "face": "Ni₂Al₃(10-11)", "about": "Part of a network of reactions for the thermal atomic layer deposition of Ni2Al3 on itself. The slab was cut from the crystal at rev-vdW-DF2's lattice (a = 4.023, c = 4.895 Å), and is 8.5 Å thick, with its lowest 56% of atoms held and Al outermost. In rev-vdW-DF2 it had the lowest surface energy of 27 endings of 9 low-index faces that aren't polar, each in its smallest cell, at chemical potentials midway between those of the film's equilibria with its two neighbouring solids. In rev-vdW-DF2's tests of this slab with Cl, CO and an adatom, a finer k-mesh than the energies' moved an energy of adsorption by up to 0.01 eV (0.9%), a wider cell (where the site was the same) by 0.01 eV (0.9%), and more held layers by 0.04 eV (2.9%), where the percentages are of those energies' mean size.", "method": "Plane-wave PAW DFT. rev-vdW-DF2 made the structures and vibrations, from starts that learned potentials proposed, and r²SCAN+rVV10, optB88-vdW and RPBE are single points on those structures. optB88-vdW is close kin to rev-vdW-DF2, so their agreement shows little, and RPBE has no dispersion, so it binds large fragments too weakly. A star marks what is adsorbed. Each fragment is alone in its cell on a clean face, where a film that grows is crowded and rough. Energies are electronic, with no zero-point energy unless they say so. The slab is Al60Ni30, with its lowest 50 atoms held, in a cell of 1.21 nm² by 25 Å, with a dipole correction. Its k-mesh is 2×2 shifted for structures and 3×3 for energies, which are extrapolated from a Gaussian smearing of 0.2 eV. Each energy had a search for lower electronic states. rev-vdW-DF2's also tested for a magnet, and the other methods have spin only where it found one. Free molecules and solids were relaxed in rev-vdW-DF2 too, in cells and meshes of their own, and each method has one cutoff for them and the slab. Atoms count as bonded within 1.22 times the sum of their covalent radii plus 0.1 Å, and hollows of different stacking aren't told apart. Wavenumbers are with the slab held still, so by the reduced mass the stretch of a bond to one of its atoms is too low, by up to about half where that atom is much the lighter.", "search": "The learned potential PET-MAD relaxed 32 starts, which were made by docking it at random sites. It then tried 16 changes to the lowest. Another learned potential relaxed 48 more starts. DFT relaxed 5 of the proposed structures.", "known_errors": ["Against 9 binding energies of H, O and small molecules on Ru, Rh and Ir, derived from measurements, the mean absolute error was 0.33 eV (29% of the mean size) in rev-vdW-DF2, 0.49 (43%) in r²SCAN+rVV10, 0.33 (29%) in optB88-vdW and 0.29 (25%) in RPBE. In rev-vdW-DF2, all of them were too strong. RPBE's error is mostly that of NH₃ and two alkanes, which it binds too weakly or not at all. In rev-vdW-DF2, 7 differences between them of over 0.2 eV (0.61 on average) were 25% off, and 100% had the right sign. So rev-vdW-DF2 missed our pass mark (0.2 eV and 25%, with differences under 50% off and 85% right in sign). Trends between faces are barely tested. No measured case had a halogen, a precursor or a large ligand, or was on Mo or a compound.", "A random 75 early fragments were searched again, about three times as hard and from another seed. In rev-vdW-DF2 that found a state over 0.1 eV lower (3% of a mean formation energy) in 6 of them, by at most 0.8 eV. The larger ones among them had had about 50 to 65 starts on PET-MAD, where later ones have 112."], "first_starts_that_became_something_else_on_PET-MAD": {"Cl* + H*": 12}, "adsorption_energy_eV": {"reaction": "HCl(g) → HCl*", "rev-vdW-DF2": -0.28, "r²SCAN+rVV10": -0.29, "optB88-vdW": -0.29, "RPBE": -0.01, "range": "0.28 eV, 129% of their mean size (0.01 eV without RPBE)", "signs": "too near zero to tell"}, "desorption": {"about": "Whole, by detailed balance with an ideal gas, assuming that every collision sticks with no barrier, on 15 sites a nm². It may react sooner. The adsorbate's atoms vibrate harmonically on a rigid slab, with imaginary modes and those under 50 cm⁻¹ raised to that, which understates the entropy of what is loosely bound.", "°C": [200, 300, 400], "rev-vdW-DF2_zero_point_change_on_adsorbing_eV": 0.01, "free_energy_of_adsorption_at_10_Pa_eV": {"rev-vdW-DF2": [0.66, 0.85, 1.04], "r²SCAN+rVV10": [0.65, 0.84, 1.03], "optB88-vdW": [0.65, 0.84, 1.03]}, "log10_rate_constant_per_s": {"rev-vdW-DF2": [11.2, 11.6, 11.8], "r²SCAN+rVV10": [11.0, 11.5, 11.7], "optB88-vdW": [11.0, 11.5, 11.7], "range": [0.2, 0.1, 0.1]}, "unbound_at_this_structure_or_too_weakly_bound_for_a_rate_in": ["RPBE"]}, "in_rev-vdW-DF2": {"bonded": "no bond to the slab", "bonds_to_the_slab_Å": "none, and the nearest contact is 2.68 Å", "own_bonds_Å": {"Cl1–H2": 1.34}, "bader_charge_e": -0.13, "bader_charges_e": {"Cl1": -0.39, "H2": 0.26}, "work_function_eV": {"clean": 3.87, "with_it": 3.91}, "largest_move_of_a_slab_atom_Å": 0.08, "wavenumbers_cm-1": "34 43 53 202 370 2227", "structure_Å": "Cl1 0.00 0.00 2.87; H2 -0.61 -1.02 2.25"}, "doubts": ["Some of these results are doubtful; see the notes after them."], "notes_on_the_results": {"doubts": ["In DFT 2 of its 5 starts didn't stay whole, and the lowest of those became Cl* + H*, so this minimum may be a high and short-lived one, whose energy is no guide to how strongly the face binds it."]}, "run_times": ["a search for a fragment's poses with the learned potential PET-MAD (92 atoms): 167 s on 16 vCPUs (AMD EPYC).", "relaxations with a learned potential, and not DFT (92 atoms): 6 s on one shared H100.", "rev-vdW-DF2 relaxation of a slab, 6 runs (90 to 92 atoms): 31 to 193 s each on 16 vCPUs (AMD EPYC, Intel Xeon).", "rev-vdW-DF2 single point on a slab, with a search for lower electronic states, 3 runs (90 to 92 atoms): 43 to 650 s each on 16 vCPUs (AMD EPYC, Intel Xeon).", "r²SCAN+rVV10 single point on a slab, with a search for lower electronic states, 2 runs (90 to 92 atoms): 135 to 300 s each on 16 vCPUs (AMD EPYC).", "optB88-vdW single point on a slab, with a search for lower electronic states, 2 runs (90 to 92 atoms): 32 to 45 s each on 16 vCPUs (AMD EPYC).", "RPBE single point on a slab, with a search for lower electronic states, 2 runs (90 to 92 atoms): 42 to 118 s each on 16 vCPUs (AMD EPYC, Intel Xeon).", "rev-vdW-DF2 force constants of an adsorbate by finite differences in the DFT code (92 atoms): 336 s on 16 vCPUs (Intel Xeon)."]}